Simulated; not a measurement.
{"formula": "Y2P4O13", "space_group": "C222_1", "property": "lattice thermal conductivity", "of": {"temperature_K": 300}, "method": {"name": "the phonons' Boltzmann equation with three-phonon, four-phonon and isotope scattering, and wave-like tunnelling between branches, on forces from r²SCAN", "program": "The DFT code, and phono3py 4.13, with our own scripts for the force constants, the four-phonon rates and the isotopes' scattering", "known_error": "In our test of r²SCAN near 300 K on 44 crystals that are bonded in three dimensions, it lay typically 13% above single crystals' measured values and 50% above polycrystals', and one in ten was off by a factor of 2. Our first tests had four-phonon rates from the quartic constants alone. With this record's method, on r²SCAN's or r²SCAN+rVV10's forces from the DFT code, 68 crystals' conductivities near 300 K lay a median of 12% above their measured values, and missed them by a factor of 1.3 on average. Most of those have no molecular ion."}, "notes": ["The crystal is taken as perfectly ordered, and any mixing of its elements on one kind of site, as in a solid solution, would usually lower the conductivity, and greatly if their masses differ widely.", "The conductivity is a mean over directions, for the perfect lattice as it is at 0 K, whether or not that survives to this temperature.", "The force constants were fitted to the forces in 70 randomly displaced supercells, with Born charges found by perturbation theory with r²SCAN.", "The strongest bonds set the cubic forces' share, which says little of a loosely held atom.", "The carriers' medians are weighted by the heat that each mode carries, and that of the free path needn't be the product of the other two. These medians follow whichever modes still carry the heat, so more scattering can raise them.", "Branches are counted from the lowest at each wavevector.", "The phonons' mesh has 150 wavevectors, and a listed mode's share of the heat is that of all its equivalent wavevectors together. The modes nearest Γ also stand for the longer waves that the mesh misses, so their shares, and those of the lowest frequencies, depend on the mesh. The four-phonon rates are sampled at random, so the lifetime and share of a mode that is scattered mostly that way can be far off.", "Tunnelling between branches is in the conductivity, and is left out of the shares of the heat and of the medians.", "The grains' walls are taken to scatter every phonon.", "An element's sites are numbered in the order in which the structure lists them.", "Wavevectors q are in the reciprocal axes of the conventional cell. After ≡ comes the shortest equivalent one.", "The remaining notes are on the crystal's structure and ground state.", "The gap in r²SCAN is typically 20 to 30% too narrow, by our tests."], "caution": "Some of these results are doubtful; see the notes after them.", "structure": {"cell": {"a": 7.041, "b": 17.35, "c": 8.588}, "sites": [["Y", "8c", 0.2502, 0.1465, 0.1467], ["P", "8c", 0.2138, 0.4359, 0.2737], ["P", "8c", 0.2407, 0.1594, 0.5008], ["O", "4b", 0, 0.4109, 0.25], ["O", "8c", 0.0789, 0.3518, 0.9032], ["O", "8c", 0.0787, 0.1574, 0.3828], ["O", "8c", 0.2044, 0.0837, 0.6062], ["O", "8c", 0.2092, 0.1162, 0.8962], ["O", "8c", 0.2336, 0.4797, 0.7017], ["O", "8c", 0.244, 0.2278, 0.6067]], "relaxed_in": "r²SCAN", "starting_structure": "a calculated one from the Materials Project"}, "values": {"conductivity_W_per_m_K": null, "conductivity_by_axis_W_per_m_K": null, "isotopically_pure_conductivity_W_per_m_K": null, "conductivity_in_100_nm_grains_W_per_m_K": 1.4, "frequency_below_which_heat_is_carried_in_100_nm_grains_cm-1": {"50%": 56, "90%": 236}, "percent_of_heat_by_the_lowest_three_branches_in_100_nm_grains": 65, "lattice_thermal_diffusivity_mm2_per_s": null, "isochoric_heat_capacity_MJ_per_m3_K": 1.92, "heat_carriers": null, "frequency_below_which_heat_is_carried_cm-1": {"50%": 50, "90%": 177}, "percent_of_heat_by_frequency_cm-1": {"0 to 50": 50, "50 to 100": 29, "100 to 150": 8, "150 to 200": 3, "200 to 250": 2, "250 to 300": 1, "300 to 350": 1, "over 350": 5}, "percent_of_heat_by_branch": {"1": 32, "2": 27, "3": 15, "4": 2, "5": 1, "6": 0, "7 to 114": 23}, "modes_that_carry_the_most_heat": [{"branch": 2, "at": "q = (0, 1/3, 0)", "equivalent_wavevectors": 2, "frequency_cm-1": 20, "speed_km_per_s": 3.0, "lifetime_ps": null, "percent_of_heat": null}, {"branch": 1, "at": "q = (0, 0, 1/5)", "equivalent_wavevectors": 2, "frequency_cm-1": 23, "speed_km_per_s": 3.0, "lifetime_ps": null, "percent_of_heat": null}, {"branch": 1, "at": "q = (0, 1/3, 0)", "equivalent_wavevectors": 2, "frequency_cm-1": 15, "speed_km_per_s": 2.2, "lifetime_ps": null, "percent_of_heat": null}, {"branch": 1, "at": "q = (1/5, 1/3, 0)", "equivalent_wavevectors": 4, "frequency_cm-1": 39, "speed_km_per_s": 3.3, "lifetime_ps": null, "percent_of_heat": null}, {"branch": 2, "at": "q = (1/5, 0, 0)", "equivalent_wavevectors": 2, "frequency_cm-1": 34, "speed_km_per_s": 3.5, "lifetime_ps": null, "percent_of_heat": null}, {"branch": 2, "at": "q = (1/5, 1/3, 0)", "equivalent_wavevectors": 4, "frequency_cm-1": 42, "speed_km_per_s": 4.4, "lifetime_ps": null, "percent_of_heat": null}, {"branch": 3, "at": "q = (0, 0, 1/5)", "equivalent_wavevectors": 2, "frequency_cm-1": 50, "speed_km_per_s": 5.0, "lifetime_ps": null, "percent_of_heat": null}, {"branch": 1, "at": "q = (0, 1/3, 1/5)", "equivalent_wavevectors": 4, "frequency_cm-1": 31, "speed_km_per_s": 3.1, "lifetime_ps": null, "percent_of_heat": null}], "heat_capacity_weighted_anharmonic_linewidth_percent_of_frequency": 3.1, "cubic_forces_at_classical_thermal_displacements_percent_of_harmonic": 13, "four_phonon_percent_of_heat_carrying_phonons_scattering": null, "tunnelling_percent_of_conductivity": null}, "ground_state": {"method": "r²SCAN", "program": "dft", "energy_above_hull_meV_per_atom": 7, "magnetic_order": "none"}, "notes_on_the_results": {"notes": ["The isotopes' scattering is by Tamura's formula, with each atom's density of modes from our own sum over 8,771 wavevectors, in place of phono3py's widths.", "The four-phonon rates are our own sum of the golden rule. Beside the quartic constants, their amplitude has the cubic ones in second order, which cancel much of the quartic term where stiff bonds swing.", "Resonances, which the three-phonon rates already count, are subtracted from the four-phonon ones, and a rate that then falls below zero is set to zero.", "The values by direction aren't settled, since the mesh of phonons is too coarse for them.", "The bulk crystal's mean conductivity isn't settled, since in the relaxation-time approximation it changes by 26% between a coarser mesh of phonons and this one. That goes for the figures that rest on it too, and the value in grains and the shares of the heat are only rough.", "In a piezoelectric crystal single modes' lifetimes are sensitive to the dynamical quadrupoles, which are left out. So the listed modes have no lifetimes or shares of the heat, and only the speed is given for the carriers.", "The conductivity would be 24% higher without four-phonon scattering, and unchanged in the relaxation-time approximation.", "Our own correction for the longest sound waves, which phono3py's mesh samples poorly, gives 16% of the conductivity.", "Tunnelling isn't calculated again for the mean values without four-phonon scattering, with one isotope of each element and in grains, but is held at 0.44 W/(m K).", "By the fitted force constants, the lowest optical mode at Γ is 62 cm⁻¹, moving the atoms mostly along a, with 40% of its kinetic energy on O (11% on O5), 35% on Y and 25% on P (16% on P1); and the lowest mode of the waves that double the cell, at the zone-boundary point q = (1, 0, 0) ≡ (0, 1, 0), is 32 cm⁻¹, moving the atoms mostly along a, with 41% of its kinetic energy on Y, 38% on O and 21% on P (13% on P2). Under 40 cm⁻¹ the fit can be off by tens of cm⁻¹, and can hide a weak instability.", "A separate calculation of its harmonic spectrum, by frozen waves, found no imaginary mode at its own wavevectors.", "The remaining notes are on the crystal's structure and ground state.", "Learned potentials relaxed some other structures of this formula and put them higher, and DFT didn't calculate them, so one may still be lower."]}, "run_times": {"this_property": ["Drawing of randomly displaced supercells: 5 s on 4 vCPUs (Intel Xeon).", "r²SCAN single point, 74 runs: from 9 s (114 atoms, 2 k-points) to 82 s (190 atoms, 4 k-points) on 16 vCPUs, summing to 30 min.", "r²SCAN DFPT permittivity and Born charges with their ground state (38 atoms, 24 k-points, further k-points of its own for the field's response): 34 s on 16 vCPUs (AMD EPYC).", "phono3py and our own script, phonon Boltzmann transport with three-phonon scattering and randomly sampled four-phonon processes, after a fit of force constants to given forces (38 atoms, 150 three-phonon q-points): 23 min on 16 vCPUs (AMD EPYC).", "Together these used 14 vCPU-hours."]}}